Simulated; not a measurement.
{"formula": "Cs2NaRuCl6", "space_group": "P-3m1", "property": "band gap", "method": {"name": "HSE06, without phonons or spin–orbit coupling", "program": "our DFT code", "known_error": "In our one test on a magnet of a 4d or 5d metal HSE06's gap was about 2 eV wider than the measured one, and in 44 magnetic insulators of 3d metals it missed by 0.7 eV on average."}, "notes": ["Whether the gap is direct is judged in the zone of the magnetic cell, which is twice as large as the crystal's primitive cell and folds its bands.", "An atomic sphere holds only a third to three quarters of a 4d or 5d ion's spin.", "The remaining notes are on the crystal's structure and ground state.", "r²SCAN+rVV10 can choose the wrong magnetic order, or give one to a crystal that really has none."], "caution": "The crystal's structure or ground state is in some doubt; see the notes after the results.", "values": {"band_gap_eV": 2.12, "gap_type": "direct", "least_direct_gap_eV": 2.12, "sizes_of_the_largest_moments_within_atomic_spheres_μB": {"Ru": 0.78}}, "structure": {"cell": {"a": 7.13, "c": 6.328}, "sites": [["Cs", "2d", "1/3", "2/3", 0.2553], ["Na", "1a", 0, 0, 0], ["Ru", "1b", 0, 0, 0.5], ["Cl", "6i", 0.1595, 0.8405, 0.714]], "relaxed_in": "r²SCAN+rVV10", "starting_structure": "a calculated one, made by putting other elements into a structure from the Materials Project or the Crystallography Open Database and relaxing it with the learned potential PET-OMat"}, "ground_state": {"method": "r²SCAN+rVV10", "program": "our DFT code", "energy_above_hull_meV_per_atom": 5, "band_gap_eV": 0.6, "magnetic_order": "antiferromagnetic", "kind_of_order_is_decided_in_this_method": false}, "repeats": [{"of": "relaxation and ground state", "report": ["VASP relaxed Cs₂NaRuCl₆ again in r²SCAN+rVV10, from our DFT code's structure but with its own starting spins, with VASP's own PAW files and energies of the elements. Our DFT code's values are in brackets.", "It has space group P-3m1, with a = 7.128 Å (7.130 Å), c = 6.311 Å (6.328 Å), and no atom shifted by more than 0.010 Å within the cell.", "Formation energy: −1.756 eV per atom (−1.757).", "Volume: 27.77 Å³ per atom (27.86).", "Gap in HSE06: 2.03 eV (2.12).", "Gap in r²SCAN+rVV10: 0.52 eV (0.60).", "Net moment: 1.00 μB per formula unit (0.00).", "Largest site moment: 0.75 μB (0.75).", "Magnetism: undecided, since the lowest states are too close to rank with confidence. One has opposed spins and no net moment, and the results here are for another, which is ferromagnetic, with a net moment of 1.00 μB per formula unit (μ₀M = 0.042 T). The moments within atomic spheres, whose radii are about 0.4 of each atom's shortest bond and so grow with it, are Ru 0.75 μB.", "No state is clearly lower than this one, of those found from 12 collinear starts. On one structure close to the final one, rougher runs with fewer k-points give the states these energies in meV per Ru, by the share of Ru–Ru pairs that are opposed: all at 6.31 Å, none at 7.11 Å and none at 7.14 Å, −0.7; none at 6.31 Å, all at 7.11 Å and half at 7.14 Å, −0.1; parallel, 0; all at 6.31 Å, none at 7.11 Å and all at 7.14 Å, +0.1. With each relaxed and with the full k-points, the best other state lies 0.5 meV per Ru lower. That is within these runs' error, and here parallel spins are shown. In the rougher runs, an opposed order at −0.1 meV per Ru has a gap in r²SCAN+rVV10 that is 0.10 eV wider than parallel spins'. The list leaves out further states, from +0.6 up.", "The written symmetry leaves electrons in a partly filled degenerate level, so strains that split it were tried too, and led to this state.", "Parallel spins gain 137 meV per Ru on leaving the crystal's symmetry, under which the electrons share a degenerate level's orbitals equally. That comes from filling some of those orbitals rather than others, together with the distortion, and mostly from the filling if the atoms hardly move.", "That distortion strains the crystal by up to 0.3% and shifts atoms by up to 0.02 Å, which is averaged out in the structure above."], "run_times": {"this_calculation": ["The learned potential PET-OMat, finite-difference Hessian to precondition DFT's relaxation, 5 runs: from 8 s (10 atoms) to 10 s (20 atoms) on 4 vCPUs, summing to 43 s."]}}, {"of": "a hybrid functional", "report": ["VASP repeated HSE06 on the ground state's structure, at the same band edges, and found a gap of 2.12 eV. It ran on a coarse k-mesh. Its gap is corrected by the change in our DFT code's from that mesh to a finer one, which is under 0.01 eV and is included in that figure.", "Moments in HSE06: Ru 0.78 (0.75 before) μB, with a net moment of 0.00 μB per formula unit."], "run_times": {"this_calculation": ["Our DFT code, HSE06 single point with band energies (20 atoms, 3 k-points, bands at 1 k-point, spin-polarised): 40 s on 16 vCPUs (Intel Xeon)."]}}], "notes_on_the_results": {"notes": ["The remaining notes are on the crystal's structure and ground state.", "The magnetic order is undecided, since the lowest states are too close to rank with confidence.", "A distortion to a lower symmetry strains the crystal by up to 0.4% and shifts atoms by up to 0.02 Å, which is averaged out in the structure that is given.", "The ground state leaves out spin–orbit coupling, which is strong on Ru, and can change or remove the moments, and with them the order and any gap."]}, "run_times": {"this_property": ["Our DFT code, HSE06 single point with band energies (20 atoms, 18 k-points, bands at 4 k-points, spin-polarised): 2.3 min on 16 vCPUs (Intel Xeon)."]}}